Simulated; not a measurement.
{"formula": "Ni8Ir2Zn", "space_group": "C2/m", "property": "magnetic moments under pressure", "method": {"name": "r²SCAN, from cells of slightly less and more volume with the shape and atoms relaxed, at 0 K", "program": "dft", "known_error": "In our tests of r²SCAN on three strongly magnetic metals, the net moment's fall with pressure was within 12% of the measured one in two of them, but three times too small in YFe₂, and in 29 crystals whose d ln m/d ln V was 1 or more, another meta-GGA found no magnetic order in half, and typically differed by a factor of two in the rest."}, "notes": ["The values leave out spin–orbit coupling.", "The remaining notes are on the crystal's structure and ground state.", "r²SCAN can give a metal moments that are too large, or that the real one lacks, and can choose the wrong order."], "structure": {"cell": {"a": 12.881, "b": 3.594, "c": 5.677, "beta": 105.68}, "sites": [["Ni", "4i", 0.0875, 0, 0.4549], ["Ni", "4i", 0.1809, 0, 0.9137], ["Ni", "4i", 0.3663, 0, 0.8205], ["Ni", "4i", 0.4543, 0, 0.2759], ["Ir", "4i", 0.2743, 0, 0.3579], ["Zn", "2a", 0, 0, 0]], "relaxed_in": "r²SCAN", "starting_structure": "a calculated one from the Alexandria database"}, "values": {"log_moment_slope_with_log_volume": 1.42, "hydrostatic_bulk_modulus_GPa": 225}, "ground_state": {"method": "r²SCAN", "program": "dft", "energy_above_hull_meV_per_atom": 19, "magnetic_order": "ferromagnetic"}, "notes_on_the_results": {"notes": ["With 2% less and more volume (steps of 0.02 in ln V), and the shape and atoms relaxed, in the same magnetic order, the pressure changes by +4.72 and −4.28 GPa, which is a bulk modulus of 225 GPa. Each 1% of volume changes a by 0.34%, b by 0.33% and c by 0.31%, and the angles too.", "The integral of the spin density's size, which is 0.68 μB per atom, changes by −2.90% when squeezed and by +2.78% when stretched, so d ln m/d ln V is 1.42. The net moment changes by −0.159 and +0.150 μB per formula unit."]}, "run_times": {"this_property": ["r²SCAN relaxation in a fixed cell, 9 runs (11 atoms, 800 k-points, spin-polarised): from 56 s (2 steps) to 3.0 min (4 steps) on 16 vCPUs (Intel Xeon), summing to 16 min."]}}